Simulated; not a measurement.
{"material": "amorphous Zr₇₂Zn₂₈ oxide", "family": "optical oxide films and glasses", "design": {"base": "Zr", "second": "Zn", "second_percent": 28, "third": null, "third_percent": 0, "fourth": null, "fourth_percent": 0}, "nominal_atomic_percent": {"O": 63.24, "Zn": 10.29, "Zr": 26.47}, "method": "One cell of this glass, which learned potentials quenched from the melt and DFT then relaxed. One cell's values scatter about the glass's. Springs kept the hot anions from pairing. So fast a quench leaves more disorder than a real glass has, and the composition may really crystallise or unmix. VASP then calculated the cells in r²SCAN+rVV10 at one k-point, without spin. A cell counts as relaxed if no force is over 0.15 eV/Å. A learned potential proposes how the ions follow a strain or a field, and directions in which it slides are pinned. That can leave one cell's modulus a fifth too high. The moduli are Voigt's averages, an upper bound. Neighbours are counted within 1.32 times the cation's usual distance to its three nearest anions, and their means are over the cations. The mean bond length averages each kind of bond's median. The formation energy is from the elements' crystals and molecules, whose runs had their own cutoff and k-meshes, with no correction. The electrons' responses are plain r²SCAN's. The spectrum is of independent electrons on a finer mesh, with the empty bands raised by HSE06's shift. Tauc's line is fitted where α is 30,000 to 200,000 per cm, and no gap is given where it ends well below the cells' lowest transitions. The index is at 633 nm, from ε∞ in a finite field, with that spectrum's dispersion.", "check_against_measurements": {"summary": "Against measurements on dense films and bulk glasses of oxides and oxynitrides, this method's mean error, and its root-mean-square error in a change, were: density 1% low and 5% (45 cases); Young's modulus 18% low and 21% (29 cases); index 1% high and 3% (34 cases); dielectric constant κ 3% low and 37% (76 cases); Tauc gap 13% low and 23% (31 cases, and 1 with no value). Over amorphous materials of all sorts, they were 1% high and 2% for 50 bond lengths, and 1% high and 13% for 53 coordination numbers. No formation energy or thermal conductivity was compared.", "properties": {"density": {"bar": "met", "least_change_taken_as_resolved": "12%"}, "Young's modulus": {"bar": "missed, with an error in a change of 21% (23% among films), against a bar of 11% and 64% for predicting no change", "least_change_taken_as_resolved": "26%"}, "refractive index": {"bar": "missed, with an error in a change of 4.1% among films, against a bar of 3.5% and 19% for predicting no change", "least_change_taken_as_resolved": "7%"}, "dielectric constant κ": {"bar": "missed, with an error in a change of 37% (45% among films), against a bar of 15% and 90% for predicting no change", "least_change_taken_as_resolved": "57%"}, "Tauc gap": {"bar": "missed, with an error in a change of 23%, against a bar of 9% and 39% for predicting no change", "least_change_taken_as_resolved": "26%"}, "mean bond length": {"bar": "missed, with an error in a change of 2.7% among films, against a bar of 2% and 22% for predicting no change", "least_change_taken_as_resolved": "4%"}, "mean coordination number": {"bar": "missed, with an error in a change of 13% (15% among films), against a bar of 10% and 69% for predicting no change", "least_change_taken_as_resolved": "17%"}}}, "known_limit": "In the comparison with measurements, five of nine films with much La or Zr had a calculated κ of 1.6 to 1.8 times the measured one, though two of LaLuO₃ had a third too little. So a rise in κ that comes from adding either may not be real.", "atoms_in_the_cell": {"O": 62, "Zn": 10, "Zr": 26}, "density_g_per_cm3": 5.342, "youngs_modulus_gpa": 120.087, "mean_coordination": 5.639, "mean_bond_length_angstrom": 2.093, "formation_energy_ev_per_atom": -3.213, "static_dielectric_constant": 19.934, "refractive_index": 2.109, "tauc_gap_ev": 5.063, "bulk_modulus_gpa": 114.625, "shear_modulus_gpa": 45.303, "electronic_dielectric_constant": 4.3, "hse06_gap_between_levels_at_gamma_ev": 5.09, "failures": [], "structure_from_the_learned_potential": {"cubic_cell_side_angstrom": 10.765, "positions_angstrom": {"O": [[3.359, 1.445, 5.813], [0.241, 2.635, 6.015], [5.421, 3.823, 5.518], [7.687, 7.143, 0.401], [9.974, 5.859, 10.748], [7.448, 4.281, 2.759], [5.816, 9.01, 3.998], [9.886, 8.23, 7.723], [8.621, 1.172, 0.335], [5.189, 6.83, 6.122], [9.553, 2.401, 2.885], [4.583, 3.133, 3.03], [1.823, 3.671, 3.482], [7.143, 6.92, 8.519], [3.199, 0.708, 2.715], [1.222, 2.809, 9.028], [7.405, 4.477, 0.148], [1.304, 5.579, 9.039], [8.407, 9.248, 9.892], [8.139, 9.658, 1.848], [3.509, 0.613, 10.649], [0.108, 8.245, 10.106], [5.312, 7.817, 1.309], [5.468, 9.077, 9.575], [10.306, 3.434, 0.667], [6.01, 0.966, 4.74], [5.54, 10.412, 1.414], [6.93, 8.767, 6.534], [10.387, 0.142, 6.308], [7.838, 0.353, 7.203], [3.007, 4.389, 6.378], [4.888, 5.13, 0.968], [6.776, 1.754, 2.419], [9.466, 2.734, 8.456], [6.471, 3.644, 8.071], [8.161, 2.548, 5.395], [5.314, 1.219, 7.724], [8.99, 7.918, 5.203], [2.658, 8.479, 9.465], [10.665, 9.25, 1.742], [2.91, 9.112, 4.256], [5.484, 6.259, 3.521], [1.995, 5.874, 1.158], [5.568, 2.529, 0.027], [0.83, 1.083, 3.717], [2.972, 6.396, 3.796], [10.573, 10.738, 9.116], [0.634, 5.892, 5.756], [0.801, 0.699, 1.063], [2.865, 8.829, 1.675], [7.831, 7.172, 3.055], [4.388, 9.437, 6.895], [10.726, 6.844, 3.231], [3.866, 3.446, 8.881], [4.56, 6.023, 8.847], [9.359, 5.52, 8.228], [0.416, 9.178, 4.202], [1.682, 8.46, 6.573], [1.916, 0.1, 7.775], [7.84, 5.594, 5.757], [2.698, 3.035, 1.064], [8.586, 10.406, 4.346]], "Zn": [[3.09, 2.136, 4.057], [4.239, 5.439, 5.209], [2.759, 2.238, 9.972], [7.452, 5.193, 7.585], [0.102, 6.024, 1.601], [1.697, 6.957, 10.356], [1.306, 4.121, 5.41], [9.638, 6.175, 6.32], [2.9, 5.154, 8.192], [7.849, 2.318, 7.463]], "Zr": [[6.935, 7.185, 4.964], [9.837, 10.374, 0.203], [0.749, 2.435, 2.021], [5.377, 7.634, 7.978], [0.248, 1.55, 7.82], [4.637, 1.608, 1.503], [4.288, 7.996, 3.07], [9.069, 7.229, 9.533], [1.364, 7.418, 4.715], [2.79, 10.186, 6.09], [6.845, 8.969, 0.354], [4.466, 2.846, 7.023], [10.531, 4.298, 9.462], [6.629, 3.05, 4.152], [6.006, 10.682, 6.473], [1.54, 10.153, 2.694], [8.266, 2.888, 1.218], [9.439, 8.497, 3.202], [3.83, 9.468, 10.76], [8.93, 9.508, 6.495], [5.579, 4.27, 9.897], [6.837, 10.596, 3.178], [6.708, 5.938, 1.758], [3.257, 4.703, 2.153], [0.93, 9.101, 8.418], [9.842, 1.496, 4.759]]}}, "structure_relaxed_by_dft": {"cubic_cell_side_angstrom": 10.769, "positions_angstrom": {"O": [[3.426, 1.414, 5.831], [0.258, 2.625, 6.054], [5.422, 3.831, 5.518], [7.637, 7.143, 0.352], [9.947, 5.906, 10.719], [7.491, 4.315, 2.782], [5.847, 9.036, 3.977], [9.864, 8.246, 7.707], [8.719, 1.233, 0.374], [5.174, 6.85, 6.091], [9.622, 2.433, 2.94], [4.634, 3.146, 3.018], [1.881, 3.649, 3.518], [7.129, 6.915, 8.479], [3.129, 0.787, 2.673], [1.199, 2.811, 9.094], [7.405, 4.446, 0.169], [1.28, 5.612, 9.036], [8.379, 9.278, 9.881], [8.168, 9.65, 1.825], [3.502, 0.592, 10.663], [0.057, 8.282, 10.102], [5.291, 7.846, 1.297], [5.451, 9.076, 9.563], [10.41, 3.612, 0.826], [6.031, 0.986, 4.706], [5.56, 10.441, 1.425], [6.926, 8.771, 6.508], [10.398, 0.135, 6.344], [7.823, 0.345, 7.169], [3.012, 4.391, 6.394], [4.888, 5.158, 0.96], [6.841, 1.783, 2.405], [9.461, 2.748, 8.488], [6.459, 3.653, 8.081], [8.168, 2.547, 5.42], [5.366, 1.239, 7.722], [8.992, 7.887, 5.175], [2.598, 8.471, 9.487], [10.695, 9.229, 1.737], [2.914, 9.133, 4.248], [5.487, 6.277, 3.515], [1.957, 5.842, 1.17], [5.465, 2.546, 10.76], [0.826, 1.028, 3.755], [2.982, 6.394, 3.789], [10.56, 10.738, 9.129], [0.615, 5.867, 5.741], [0.798, 0.686, 1.066], [2.874, 8.838, 1.687], [7.824, 7.168, 3.023], [4.377, 9.446, 6.895], [10.739, 6.783, 3.175], [3.847, 3.473, 8.878], [4.558, 6.037, 8.835], [9.357, 5.531, 8.199], [0.41, 9.123, 4.201], [1.674, 8.448, 6.563], [1.916, 0.098, 7.792], [7.808, 5.566, 5.715], [2.703, 3.044, 1.073], [8.623, 10.418, 4.338]], "Zn": [[3.204, 2.146, 4.089], [4.233, 5.437, 5.196], [2.78, 2.232, 9.981], [7.453, 5.183, 7.558], [0.029, 5.672, 1.649], [1.556, 6.981, 10.443], [1.323, 4.097, 5.427], [9.615, 6.173, 6.288], [2.883, 5.182, 8.202], [7.835, 2.294, 7.513]], "Zr": [[6.923, 7.183, 4.946], [9.844, 10.357, 0.219], [0.844, 2.387, 2.076], [5.363, 7.654, 7.955], [0.24, 1.553, 7.871], [4.657, 1.606, 1.5], [4.299, 8.023, 3.074], [9.026, 7.248, 9.503], [1.359, 7.374, 4.703], [2.76, 10.186, 6.091], [6.831, 8.989, 0.341], [4.489, 2.867, 7.046], [10.535, 4.341, 9.467], [6.66, 3.077, 4.167], [5.983, 10.692, 6.44], [1.538, 10.13, 2.703], [8.356, 2.93, 1.288], [9.469, 8.425, 3.162], [3.808, 9.443, 10.743], [8.924, 9.514, 6.443], [5.572, 4.299, 9.899], [6.892, 10.624, 3.16], [6.713, 5.936, 1.742], [3.26, 4.716, 2.14], [0.902, 9.105, 8.401], [9.859, 1.503, 4.793]]}}, "run_times": ["melt and quench on the learned potential PET-MAD-S 1.6 (with VASP's single points, to correct its pressure), 6 runs (98 to 100 atoms): 3,828 to 11,775 s each on 4 vCPUs (AMD EPYC, Intel Xeon).", "r²SCAN+rVV10 relaxation in VASP, 6 runs (98 to 100 atoms): 528 to 1,816 s each on 16 vCPUs (AMD EPYC, Intel Xeon).", "r²SCAN response to a field in VASP, 4 runs (98 atoms): 1,162 to 2,979 s each on 16 vCPUs (AMD EPYC, Intel Xeon).", "r²SCAN+rVV10 force constants in VASP, 4 runs (98 atoms): 1,215 to 1,855 s each on 16 vCPUs (AMD EPYC, Intel Xeon).", "r²SCAN+rVV10 elastic constants in VASP, 6 runs (98 to 100 atoms): 1,251 to 3,503 s each on 16 vCPUs (AMD EPYC, Intel Xeon).", "HSE06 levels in VASP, 4 runs (98 atoms): 189 to 397 s each on 16 vCPUs (AMD EPYC, Intel Xeon).", "r²SCAN optical spectrum in VASP, 4 runs (98 atoms): 671 to 1,177 s each on 16 vCPUs (AMD EPYC, Intel Xeon)."]}